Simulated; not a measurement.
{"material": "amorphous Si₆₀Al₄₀ oxide", "family": "silicate glasses and oxynitrides", "design": {"base": "Si", "second": "Al", "second_percent": 40, "third": null, "third_percent": 0, "fourth": null, "fourth_percent": 0, "nitrogen": 0}, "nominal_atomic_percent": {"Al": 14.29, "O": 64.29, "Si": 21.43}, "method": "One cell of this glass, which learned potentials quenched from the melt and DFT then relaxed. One cell's values scatter about the glass's. Springs kept the hot anions from pairing. So fast a quench leaves more disorder than a real glass has, and the composition may really crystallise or unmix. VASP then calculated the cells in r²SCAN+rVV10 at one k-point, without spin. A cell counts as relaxed if no force is over 0.15 eV/Å. A learned potential proposes how the ions follow a strain or a field, and directions in which it slides are pinned. That can leave one cell's modulus a fifth too high. The moduli are Voigt's averages, an upper bound. Neighbours are counted within 1.32 times the cation's usual distance to its three nearest anions, and their means are over the cations. The mean bond length averages each kind of bond's median. The formation energy is from the elements' crystals and molecules, whose runs had their own cutoff and k-meshes, with no correction. The electrons' responses are plain r²SCAN's. The spectrum is of independent electrons on a finer mesh, with the empty bands raised by HSE06's shift. Tauc's line is fitted where α is 30,000 to 200,000 per cm, and no gap is given where it ends well below the cells' lowest transitions. The index is at 633 nm, from ε∞ in a finite field, with that spectrum's dispersion.", "check_against_measurements": {"summary": "Against measurements on dense films and bulk glasses of oxides and oxynitrides, this method's mean error, and its root-mean-square error in a change, were: density 1% low and 5% (45 cases); Young's modulus 18% low and 21% (29 cases); index 1% high and 3% (34 cases); dielectric constant κ 3% low and 37% (76 cases); Tauc gap 13% low and 23% (31 cases, and 1 with no value). Over amorphous materials of all sorts, they were 1% high and 2% for 50 bond lengths, and 1% high and 13% for 53 coordination numbers. No formation energy or thermal conductivity was compared.", "properties": {"density": {"bar": "met", "least_change_taken_as_resolved": "12%"}, "Young's modulus": {"bar": "missed, with an error in a change of 21% (23% among films), against a bar of 11% and 64% for predicting no change", "least_change_taken_as_resolved": "26%"}, "refractive index": {"bar": "missed, with an error in a change of 4.1% among films, against a bar of 3.5% and 19% for predicting no change", "least_change_taken_as_resolved": "7%"}, "dielectric constant κ": {"bar": "missed, with an error in a change of 37% (45% among films), against a bar of 15% and 90% for predicting no change", "least_change_taken_as_resolved": "57%"}, "Tauc gap": {"bar": "missed, with an error in a change of 23%, against a bar of 9% and 39% for predicting no change", "least_change_taken_as_resolved": "26%"}, "mean bond length": {"bar": "missed, with an error in a change of 2.7% among films, against a bar of 2% and 22% for predicting no change", "least_change_taken_as_resolved": "4%"}, "mean coordination number": {"bar": "missed, with an error in a change of 13% (15% among films), against a bar of 10% and 69% for predicting no change", "least_change_taken_as_resolved": "17%"}}}, "atoms_in_the_cell": {"Al": 14, "O": 63, "Si": 21}, "density_g_per_cm3": 2.345, "youngs_modulus_gpa": 59.685, "mean_coordination": 4.029, "mean_bond_length_angstrom": 1.677, "formation_energy_ev_per_atom": -2.996, "static_dielectric_constant": 4.688, "refractive_index": 1.5, "tauc_gap_ev": 6.522, "bulk_modulus_gpa": 33.254, "shear_modulus_gpa": 24.851, "electronic_dielectric_constant": 2.224, "hse06_gap_between_levels_at_gamma_ev": 5.958, "failures": [], "structure_from_the_learned_potential": {"cubic_cell_side_angstrom": 11.231, "positions_angstrom": {"Al": [[7.026, 4.654, 10.343], [10.887, 7.347, 3.977], [0.218, 4.607, 2.386], [3.906, 4.697, 9.504], [8.965, 5.58, 9.197], [5.271, 3.83, 4.624], [2.607, 3.788, 6.682], [2.201, 2.29, 9.981], [6.265, 5.477, 2.24], [7.238, 7.598, 0.166], [2.827, 1.546, 5.279], [9.576, 11.218, 4.363], [4.184, 7.305, 0.613], [10.133, 7.148, 1.155]], "O": [[4.585, 10.974, 3.65], [10.491, 1.213, 7.198], [6.501, 3.115, 3.586], [3.648, 0.217, 5.959], [7.735, 4.716, 8.284], [9.556, 10.369, 5.897], [6.179, 0.844, 5.651], [5.095, 10.805, 9.433], [10.335, 7.495, 10.748], [9.914, 5.286, 1.486], [11.121, 0.818, 4.311], [3.626, 1.84, 9.129], [0.747, 8.485, 8.886], [0.673, 7.348, 5.375], [8.43, 1.254, 4.026], [5.757, 1.731, 10.739], [5.954, 1.753, 8.107], [6.047, 4.522, 6.026], [5.577, 9.566, 5.66], [6.937, 7.299, 5.634], [7.154, 4.571, 1.002], [3.373, 7.085, 2.122], [0.076, 5.521, 3.889], [5.872, 6.828, 1.091], [8.864, 3.044, 2.132], [2.003, 1.33, 0.117], [11.081, 7.825, 2.375], [9.097, 7.479, 4.208], [1.226, 4.719, 6.217], [8.842, 4.1, 10.582], [6.848, 8.704, 3.464], [4.826, 5.125, 3.279], [3.704, 3.125, 5.267], [0.317, 0.425, 1.802], [8.555, 5.23, 5.838], [10.122, 10.283, 8.631], [2.654, 10.611, 1.637], [8.464, 7.854, 1.545], [5.447, 4.369, 10.019], [2.34, 1.178, 3.539], [0.848, 2.456, 8.925], [7.433, 5.797, 3.448], [4.211, 8.731, 10.912], [6.791, 8.989, 10.537], [4.64, 7.524, 4.361], [3.451, 4.587, 7.892], [8.021, 0.299, 7.612], [1.76, 2.084, 6.571], [0.748, 10.296, 10.748], [7.753, 6.336, 10.283], [9.236, 9.93, 3.192], [1.333, 5.264, 1.245], [2.648, 5.825, 4.401], [3.438, 6.088, 10.794], [5.518, 10.683, 0.799], [1.054, 6.017, 9.911], [4.36, 1.516, 1.804], [0.518, 2.958, 2.728], [7.837, 2.712, 6.575], [1.292, 11.151, 8.26], [7.03, 1.327, 1.772], [2.55, 3.932, 10.489], [10.227, 6.404, 8.436]], "Si": [[3.801, 6.453, 3.503], [1.972, 5.358, 11.04], [9.556, 11.096, 7.321], [8.405, 8.618, 3.048], [0.434, 10.063, 9.144], [5.007, 11.016, 5.254], [0.632, 1.403, 3.052], [7.972, 6.342, 4.837], [7.013, 1.37, 6.961], [0.005, 7.159, 9.447], [0.76, 1.403, 7.737], [5.394, 9.783, 10.668], [3.528, 0.364, 2.582], [5.974, 8.291, 4.791], [8.765, 4.186, 1.013], [5.692, 1.043, 0.964], [7.687, 2.174, 2.985], [7.487, 4.285, 6.712], [5.068, 1.208, 9.336], [1.196, 5.839, 5.124], [1.412, 11.213, 0.683]]}}, "structure_relaxed_by_dft": {"cubic_cell_side_angstrom": 11.184, "positions_angstrom": {"Al": [[7.005, 4.626, 10.24], [10.852, 7.358, 3.958], [0.199, 4.592, 2.403], [3.882, 4.691, 9.467], [8.953, 5.559, 9.164], [5.241, 3.819, 4.601], [2.582, 3.788, 6.653], [2.19, 2.275, 9.946], [6.234, 5.44, 2.214], [7.206, 7.57, 0.153], [2.809, 1.544, 5.264], [9.544, 11.156, 4.349], [4.159, 7.29, 0.612], [10.095, 7.139, 1.141]], "O": [[4.572, 10.905, 3.64], [10.439, 1.181, 7.158], [6.472, 3.103, 3.566], [3.628, 0.217, 5.948], [7.697, 4.695, 8.267], [9.509, 10.282, 5.867], [6.155, 0.853, 5.614], [5.065, 10.777, 9.37], [10.279, 7.475, 10.679], [9.874, 5.287, 1.479], [11.103, 0.775, 4.322], [3.604, 1.852, 9.07], [0.786, 8.433, 8.838], [0.671, 7.354, 5.365], [8.42, 1.255, 4.025], [5.744, 1.73, 10.691], [5.94, 1.777, 8.062], [6.026, 4.506, 5.997], [5.556, 9.523, 5.671], [6.92, 7.264, 5.618], [7.124, 4.545, 0.969], [3.346, 7.081, 2.119], [0.049, 5.524, 3.889], [5.845, 6.805, 1.083], [8.838, 3.038, 2.122], [2.013, 1.303, 0.121], [11.061, 7.809, 2.348], [9.059, 7.462, 4.173], [1.181, 4.705, 6.218], [8.842, 4.097, 10.518], [6.8, 8.678, 3.449], [4.798, 5.104, 3.26], [3.678, 3.121, 5.246], [0.306, 0.425, 1.796], [8.54, 5.208, 5.816], [10.08, 10.21, 8.603], [2.641, 10.539, 1.644], [8.423, 7.827, 1.525], [5.417, 4.333, 9.969], [2.337, 1.17, 3.525], [0.817, 2.42, 8.916], [7.407, 5.768, 3.417], [4.168, 8.7, 10.838], [6.757, 8.958, 10.474], [4.604, 7.49, 4.37], [3.415, 4.603, 7.858], [7.978, 0.282, 7.58], [1.745, 2.087, 6.552], [0.741, 10.234, 10.708], [7.727, 6.313, 10.232], [9.199, 9.901, 3.154], [1.344, 5.224, 1.281], [2.618, 5.791, 4.392], [3.424, 6.065, 10.751], [5.474, 10.635, 0.789], [1.031, 5.971, 9.903], [4.348, 1.517, 1.807], [0.504, 2.946, 2.751], [7.837, 2.702, 6.541], [1.296, 11.09, 8.217], [7.019, 1.305, 1.767], [2.54, 3.908, 10.455], [10.204, 6.369, 8.364]], "Si": [[3.769, 6.428, 3.495], [1.967, 5.326, 11.024], [9.509, 11.016, 7.29], [8.355, 8.592, 3.024], [0.445, 10.003, 9.104], [4.988, 10.966, 5.244], [0.634, 1.389, 3.057], [7.951, 6.312, 4.808], [6.995, 1.371, 6.923], [0.016, 7.121, 9.392], [0.75, 1.39, 7.705], [5.358, 9.747, 10.599], [3.52, 0.351, 2.575], [5.943, 8.252, 4.788], [8.736, 4.175, 0.996], [5.676, 1.039, 0.962], [7.666, 2.164, 2.979], [7.466, 4.268, 6.684], [5.049, 1.227, 9.283], [1.168, 5.831, 5.127], [1.406, 11.146, 0.69]]}}, "run_times": ["melt and quench on the learned potential PET-MAD-S 1.6 (with VASP's single points, to correct its pressure), 6 runs (98 atoms): 2,719 to 3,607 s each on 4 vCPUs (Intel Xeon).", "r²SCAN+rVV10 relaxation in VASP, 6 runs (98 atoms): 172 to 397 s each on 16 vCPUs (AMD EPYC, Intel Xeon).", "r²SCAN response to a field in VASP, 4 runs (98 atoms): 1,221 to 1,732 s each on 16 vCPUs (AMD EPYC).", "r²SCAN+rVV10 force constants in VASP, 4 runs (98 atoms): 395 to 569 s each on 16 vCPUs (AMD EPYC, Intel Xeon).", "r²SCAN+rVV10 elastic constants in VASP, 6 runs (98 atoms): 584 to 1,011 s each on 16 vCPUs (AMD EPYC, Intel Xeon).", "HSE06 levels in VASP, 4 runs (98 atoms): 61 to 290 s each on 16 vCPUs (AMD EPYC, Intel Xeon).", "r²SCAN optical spectrum in VASP, 4 runs (98 atoms): 350 to 1,149 s each on 16 vCPUs (AMD EPYC, Intel Xeon).", "r²SCAN response to a field in VASP (again, by damped steps, as the Born charges had missed their sum rule) (98 atoms): 1,344 s on 16 vCPUs (AMD EPYC)."]}